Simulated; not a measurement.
{"formula": "Ra2SrUO6", "space_group": "P2_1/c", "property": "refractive index and optical absorption", "method": {"name": "r²SCAN with spin–orbit coupling, by independent particles, with the shift that would give HSE06's gap without the coupling, and without excitons, local fields or phonons", "program": "dft", "known_error": "In our tests it missed 15 measured gaps of compounds of Tl, Pb or Bi by 0.4 eV on average, mostly too low, and eight refractive indices were 4% too high."}, "notes": ["Each transition is smeared by 0.1 eV, which limits how well an onset is placed.", "The remaining notes are on the crystal's structure and ground state.", "Nearly all the compounds of Ra from which the hull is built are copies of like elements' compounds, so a missing competing phase is likelier than usual.", "Where empty 5f levels set the gap, that in r²SCAN can be far narrower than a hybrid functional's, and we haven't tested it against measurement.", "With spin–orbit coupling a gap in r²SCAN is usually too narrow, so it needn't be nearer the real one than the gap without."], "caution": "Some of these results are doubtful; see the notes after them.", "structure": {"cell": {"a": 6.374, "b": 6.328, "c": 10.952, "beta": 125.24}, "sites": [["Ra", "4e", 0.2562, 0.018, 0.7505], ["Sr", "2a", 0, 0, 0], ["U", "2d", 0.5, 0, 0.5], ["O", "4e", 0.2005, 0.0139, 0.2725], ["O", "4e", 0.2873, 0.7073, 0.0373], ["O", "4e", 0.3369, 0.2463, 0.041]], "relaxed_in": "r²SCAN", "starting_structure": "a guess, made by putting other elements into another crystal's structure, with its cell estimated from like compounds, by learned potentials and a fit to DFT's volumes"}, "values": {"refractive_index_at_long_wavelengths": 1.93, "electronic_permittivity": 3.73, "refractive_index_at_589_nm": 1.97, "refractive_index_at_589_nm_by_polarisation": {"along b": 1.96, "at 46° from c": 1.96, "at 11° from a": 1.97}, "birefringence_at_long_wavelengths": 0.01, "birefringence_at_589_nm": 0.011, "abbe_number": 37, "onset_of_direct_absorption_at_1_per_μm_eV": 4.46, "onset_above_band_gap_eV": 0.67, "onset_of_direct_absorption_at_10_per_μm_eV": 5.48, "direct_absorption_at_589_nm_per_μm": 0, "efficiency_of_an_ideal_solar_cell_0.5_μm_thick_by_direct_absorption_percent": 0.1}, "ground_state": {"method": "r²SCAN", "program": "dft", "energy_above_hull_meV_per_atom": 0, "magnetic_order": "none"}, "notes_on_the_results": {"notes": ["Every transition is moved up by 1.67 eV, which without the coupling would make the least direct gap 4.18 eV, as in HSE06. The coupling narrows r²SCAN's least direct gap by 0.36 eV, to 2.14 eV, which the shift makes 3.82 eV. It narrows r²SCAN's band gap by 0.38 eV, and the same change turns the 4.17 eV in HSE06 into 3.79 eV.", "Direct absorption that is under 1 per μm, but can still matter in a thick piece, begins at the least direct gap of 3.82 eV.", "The polarisations' onsets lie close together: their spread, from where one reaches 1 per μm to where all do, is 0.02 eV.", "Up to 11 eV, the mean ε₂, smoothed by 0.1 eV, has peaks of 3.1 at 5.8 eV, 2.4 at 7.0 eV, 4.9 at 8.0 eV and 6.2 at 9.5 eV.", "Without the coupling, by the same functional and shift, absorption would reach 1 per μm at 4.76 eV, which is 0.59 eV above its band gap of 4.17 eV; the spread between polarisations would be 0.12 eV; the index at 589 nm would be 1.97; the Abbe number would be 37.4; a film's efficiency would be 0.0%.", "With an empty 5f shell, the real absorption can begin far under HSE06's gap. UO₃'s begins about 1 eV under it (Wei et al., Chem. Sci. 16, 6744, 2025), and uranyl salts absorb from 2.5 eV (Skrodzki et al., Sci. Rep. 8, 11629, 2018), though our HSE06 gives UO₂F₂ a gap of 5.0 eV. r²SCAN misplaces the f levels of uranium, so the transitions from or to them are unreliable."]}, "run_times": {"this_property": ["r²SCAN single point (20 atoms, 24 k-points): 40 s on 4 vCPUs (Intel Xeon).", "HSE06 single point with band energies (20 atoms, 24 k-points, bands at 5 k-points): 6.7 min on 32 vCPUs (Intel Xeon).", "r²SCAN+SOC single point with band energies (20 atoms, 24 k-points, with a search for the band edges over many further k-points): 15 min on 16 vCPUs (Intel Xeon).", "r²SCAN+SOC single point with independent-particle optics (20 atoms, 80 k-points, 640-point k-mesh for the optics, 252 empty bands): 59 min on 32 vCPUs (Intel Xeon).", "r²SCAN single point with independent-particle optics (20 atoms, 80 k-points, 640-point k-mesh for the optics, 126 empty bands): 10 min on 16 vCPUs (Intel Xeon).", "r²SCAN single point with independent-particle optics (20 atoms, 60 k-points, 126 empty bands, k·p interpolation between the k-points): 21 min on 4 vCPUs (Intel Xeon).", "Together these used 43 vCPU-hours."]}}